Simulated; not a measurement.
{"formula": "Fe8Al", "space_group": "I4/mmm", "property": "magnetic moments under pressure", "method": {"name": "r²SCAN, from cells of slightly less and more volume with the shape and atoms relaxed, at 0 K", "program": "dft", "known_error": "In our tests of r²SCAN on three strongly magnetic metals, the net moment's fall with pressure was within 12% of the measured one in two of them, but three times too small in YFe₂, and in 29 crystals whose d ln m/d ln V was 1 or more, another meta-GGA found no magnetic order in half, and typically differed by a factor of two in the rest."}, "notes": ["The remaining notes are on the crystal's structure and ground state.", "r²SCAN puts the magnetic metals Cr, Fe and Co too low in energy beside many of their compounds, so one that has been made can seem unstable, most of all where that element is among its competing phases.", "r²SCAN can give a metal moments that are too large, or that the real one lacks, and can choose the wrong order."], "caution": "Some of these results are doubtful; see the notes after them.", "structure": {"cell": {"a": 8.53, "c": 2.953}, "sites": [["Fe", "8h", 0.3297, 0.3297, 0], ["Fe", "8i", 0.3329, 0, 0], ["Al", "2a", 0, 0, 0]], "relaxed_in": "r²SCAN", "starting_structure": "a calculated one from the Alexandria database"}, "values": {"log_moment_slope_with_log_volume": 0.64, "hydrostatic_bulk_modulus_GPa": 161}, "ground_state": {"method": "r²SCAN", "program": "dft", "energy_above_hull_meV_per_atom": 28, "magnetic_order": "ferromagnetic"}, "notes_on_the_results": {"notes": ["With 2% less and more volume (steps of 0.02 in ln V), and the shape and atoms relaxed, in the same magnetic order, the pressure changes by +3.34 and −3.09 GPa, which is a bulk modulus of 161 GPa. Each 1% of volume changes a by 0.28% and c by 0.45%.", "The integral of the spin density's size, which is 2.59 μB per atom, changes by −1.31% when squeezed and by +1.26% when stretched, so d ln m/d ln V is 0.64. The net moment changes by −0.241 and +0.227 μB per formula unit.", "Its elastic constants didn't settle whether the structure is mechanically stable, and these results are for it with its symmetry kept."]}, "run_times": {"this_property": ["r²SCAN relaxation in a fixed cell, 7 runs (9 atoms, 768 k-points, spin-polarised): from 25 s (1 step) to 1.9 min (3 steps) on 16 vCPUs (Intel Xeon), summing to 5.6 min."]}}